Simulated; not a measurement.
{"formula": "C15H11NO2", "space_group": "P-1", "property": "orbital make-up of the electronic states", "method": {"name": "r²SCAN+rVV10, with Löwdin's projections of the states", "program": "our DFT code", "known_error": "In our tests on 61 crystals, our DFT code and VASP agreed within 0.05 eV on a centre and 1 point on a share nine times in ten, but another choice of orbitals often changes a share by 10 to 60% of itself, and typically moves a centre by 0.1 eV, or by 0.3 for an early metal's d and 0.7 for a metal's p."}, "notes": ["Our DFT code projects the states on free atoms' orbitals, made orthogonal by Löwdin's method, and our own script averages over energy, so counts and shares are approximate.", "A shell's centre is the mean energy of the middle 80% of its filled states, over all its element's atoms, and its marks are the means around their 10% and 90% points. Its count includes its share of the bonds, so a formally empty shell has one too.", "Energies are from the valence-band top, and states are counted down to −12 eV. A shell may have gaps between its marks, so its centre is a mean and needn't be a level. Weight in a distant band can pull a mark far out, and the centre too.", "The shares of the highest filled and the lowest empty state are means over any states that are degenerate with them. Those within 0.3 eV can differ, since a flatter band nearby can outweigh that state.", "The rest of the states lies in shells that aren't named, such as most elements' outer s, or in no orbital, as between the atoms.", "The remaining notes are on the crystal's structure and ground state.", "In a crystal of molecules, the gap in r²SCAN+rVV10 was typically 35 to 45% narrower than by G₀W₀ in our tests."], "caution": "Some of these results are doubtful; see the notes after them.", "structure": {"cell": {"a": 7.002, "b": 8.33, "c": 10.015, "alpha": 100.13, "beta": 97.53, "gamma": 105.98}, "sites": [["C", "2i", 0.0264, 0.0635, 0.2856], ["C", "2i", 0.0685, 0.7424, 0.4922], ["C", "2i", 0.1165, 0.3162, 0.4684], ["C", "2i", 0.1582, 0.9959, 0.6739], ["C", "2i", 0.1652, 0.2196, 0.3567], ["C", "2i", 0.1946, 0.4839, 0.8738], ["C", "2i", 0.1993, 0.6446, 0.8481], ["C", "2i", 0.2063, 0.899, 0.563], ["C", "2i", 0.2556, 0.4766, 0.0088], ["C", "2i", 0.263, 0.791, 0.9549], ["C", "2i", 0.2669, 0.3286, 0.0693], ["C", "2i", 0.3205, 0.6229, 0.1153], ["C", "2i", 0.3254, 0.7818, 0.0909], ["C", "2i", 0.3612, 0.289, 0.3096], ["C", "2i", 0.3756, 0.5716, 0.246], ["H", "2i", 0.0602, 0.9894, 0.1965], ["H", "2i", 0.1072, 0.6664, 0.4067], ["H", "2i", 0.145, 0.3695, 0.7913], ["H", "2i", 0.1525, 0.6567, 0.7437], ["H", "2i", 0.2241, 0.438, 0.5236], ["H", "2i", 0.2648, 0.1179, 0.7294], ["H", "2i", 0.2626, 0.9134, 0.9326], ["H", "2i", 0.3498, 0.9452, 0.531], ["H", "2i", 0.3764, 0.8952, 0.1743], ["H", "2i", 0.4122, 0.1859, 0.2582], ["H", "2i", 0.4786, 0.3678, 0.3971], ["O", "2i", 0.2257, 0.1789, 0.0128], ["O", "2i", 0.4404, 0.6604, 0.3618], ["N", "2i", 0.3389, 0.3949, 0.2108]], "relaxed_in": "r²SCAN+rVV10", "starting_structure": "a measured one from the Crystallography Open Database"}, "values": {"filled_shells": {"C 2p": {"electrons_per_atom": 2.7, "centre_eV": -4.49, "lower_mark_eV": -9.0, "upper_mark_eV": -0.7}, "H 1s": {"electrons_per_atom": 0.7, "centre_eV": -5.23, "lower_mark_eV": -9.2, "upper_mark_eV": -2.5}, "O 2p": {"electrons_per_atom": 4.6, "centre_eV": -3.3, "lower_mark_eV": -6.5, "upper_mark_eV": -0.7}, "N 2p": {"electrons_per_atom": 3.4, "centre_eV": -5.32, "lower_mark_eV": -10.9, "upper_mark_eV": -0.7}}, "shares_within_0.3_eV_of_the_valence_band_top_percent": {"C 2p": 94, "N 2p": 3, "O 2p": 2, "the rest": 1}, "shares_within_0.3_eV_of_the_conduction_band_bottom_percent": {"C 2p": 71, "O 2p": 27, "the rest": 2}, "shares_of_the_highest_filled_state_percent": {"C 2p": 96, "N 2p": 2, "O 2p": 1, "the rest": 1}, "shares_of_the_lowest_empty_state_percent": {"C 2p": 72, "O 2p": 25, "the rest": 3}}, "ground_state": {"method": "r²SCAN+rVV10", "program": "our DFT code", "energy_above_hull_meV_per_atom": 185, "magnetic_order": "none"}, "notes_on_the_results": {"notes": ["What a shell has below the lowest energy that is counted, as in the 2s bands of N, O and F, is left out, so its count can be short. That limit may run through a band here, so the marks and centres of N 2p may depend on it."]}, "run_times": {"this_property": ["Our DFT code, r²SCAN+rVV10 single point with density of states (58 atoms, 48 k-points, 378-point k-mesh for the density of states): 3.9 min on 16 vCPUs (Intel Xeon)."]}}